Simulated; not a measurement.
{"material": "amorphous Zr₅₇Al₃₃Hf₁₀ oxide", "nominal_atomic_percent": {"Al": 11.64, "Hf": 3.53, "O": 64.73, "Zr": 20.11}, "how_its_cells_were_made": "The learned potential PET-MAD-S 1.6 cooled 6 melts of about 100 atoms (starting temperature 3600 to 4200 K) at 78 to 93 K/ps, with its pressure corrected to DFT's, to 45% of their starting temperature, and then to 300 K in a few ps. VASP, in r²SCAN+rVV10 without spin, then relaxed each glass's atoms and volume at 0 K. Springs kept the hot anions from pairing. So fast a quench leaves more disorder than a real glass has, and the composition may really crystallise or unmix.", "cell": "Number 4 of 6. One cell's values scatter about the glass's.", "atoms_in_the_cell": {"Al": 12, "Hf": 4, "O": 66, "Zr": 20}, "structure": {"method": "A learned potential's quench, last relaxed in r²SCAN+rVV10 by our DFT code.", "cubic_cell_side_angstrom": 10.555, "positions_angstrom": {"Al": [[8.2, 9.87, 2.42], [1.38, 0.79, 2.61], [9.27, 1.16, 8.7], [2.74, 0.98, 8.0], [5.88, 9.09, 3.51], [9.67, 9.22, 7.11], [7.51, 3.74, 9.32], [1.8, 8.98, 7.95], [6.5, 9.51, 7.03], [10.36, 3.77, 9.67], [3.53, 7.29, 1.75], [5.91, 6.16, 2.67]], "Hf": [[3.76, 4.38, 3.96], [1.2, 6.64, 6.0], [5.0, 1.24, 2.05], [5.88, 8.79, 10.46]], "O": [[9.01, 3.35, 2.7], [7.09, 5.53, 9.53], [1.07, 4.49, 0.05], [8.99, 0.79, 3.08], [5.17, 8.83, 6.08], [4.88, 5.11, 7.75], [9.46, 9.97, 8.72], [6.31, 9.9, 8.73], [3.17, 0.45, 5.82], [2.18, 6.1, 8.03], [10.35, 4.43, 8.08], [4.38, 3.06, 1.22], [6.66, 7.43, 3.6], [7.26, 5.18, 2.05], [4.2, 8.36, 3.23], [3.25, 9.86, 8.65], [0.34, 8.0, 7.32], [7.19, 2.7, 5.06], [7.62, 3.84, 7.55], [1.77, 2.08, 4.04], [10.02, 2.44, 4.91], [8.02, 8.6, 6.77], [5.05, 7.41, 8.96], [8.7, 0.0, 0.74], [5.89, 6.87, 0.93], [2.71, 8.21, 6.56], [4.97, 0.08, 3.9], [9.92, 10.26, 5.69], [6.91, 2.03, 1.76], [6.44, 9.66, 1.87], [10.06, 6.87, 0.01], [4.43, 3.44, 5.89], [1.74, 7.38, 1.56], [10.35, 5.59, 2.74], [1.86, 7.5, 4.31], [4.46, 1.62, 7.69], [7.77, 1.84, 9.39], [4.17, 5.91, 2.71], [1.22, 0.04, 7.47], [8.82, 4.03, 10.53], [7.54, 9.62, 4.2], [7.86, 8.18, 10.38], [8.23, 5.19, 5.39], [9.34, 1.78, 7.08], [1.33, 8.58, 9.67], [3.17, 5.59, 5.68], [9.26, 8.43, 2.14], [9.93, 7.31, 4.96], [5.83, 3.36, 9.66], [0.57, 4.76, 5.43], [3.4, 6.14, 0.25], [5.83, 4.9, 4.12], [10.29, 2.02, 9.84], [2.26, 4.14, 2.64], [4.99, 0.38, 0.13], [1.48, 10.14, 3.95], [3.31, 3.97, 9.38], [1.94, 2.45, 7.09], [6.66, 0.57, 6.33], [2.5, 1.47, 9.78], [0.57, 2.22, 1.78], [2.97, 0.91, 1.78], [4.88, 2.57, 3.65], [0.84, 10.14, 1.18], [6.27, 6.56, 6.28], [3.95, 8.7, 0.69]], "Zr": [[7.93, 7.25, 5.17], [3.12, 9.2, 4.7], [4.92, 1.44, 5.53], [9.46, 3.81, 6.44], [6.31, 4.55, 6.2], [8.41, 0.88, 5.08], [1.01, 1.12, 5.66], [2.65, 10.11, 0.09], [4.99, 5.31, 9.84], [0.38, 3.72, 3.42], [9.08, 1.94, 1.16], [4.45, 7.12, 7.1], [8.11, 6.25, 0.48], [0.27, 7.41, 2.98], [2.97, 4.16, 7.43], [7.09, 3.48, 3.16], [1.53, 6.43, 10.13], [2.53, 3.02, 0.64], [5.76, 1.36, 9.16], [9.88, 9.01, 0.04]]}}, "density": {"method": "The volume that VASP's r²SCAN+rVV10 gave after the learned potential's quench.", "known_error": "It was 4% from the measured density (root mean square) in 45 oxide glasses and dense films.", "g_per_cm3": 5.53}, "thermal_conductivity": {"method": "Calculated by the harmonic theory of Allen and Feldman, in r²SCAN+rVV10 without spin, by our plane-wave PAW DFT code. That relaxed the cell's atoms again at its volume, to 0.003 eV/Å, and found its force constants by perturbation theory, at 500 eV and Γ. They were interpolated to 4×4×4 wavevectors, with the long-ranged forces of the Born charges. A mode's diffusivity sums its couplings to the others by the heat flux, and we gave that sum's delta function a Gaussian's standard deviation of 1.2 meV, which is four spacings of the lower half of the modes. The modes have Bose–Einstein statistics, and the structure is frozen at every temperature. Anharmonicity, the long free paths of sound waves, any electrons' heat and a film's interfaces are left out.", "known_error": "It usually reads low, and it failed its check on films. For about 55 bulk oxide glasses at room temperature, it gave a median 0.8 of the measured value, and 0.65 to 1.1 for eight in ten. About a quarter of those were measured as diffusivities, which we multiplied by our own heat capacities. For 19 oxide and nitride films the median was 0.8 too, but that range was 0.5 to 1.6, and it predicted the changes between one laboratory's films no better than assuming none. In–Zn and In–Ga–Zn oxides read 0.45 to 0.75, and no oxide of Hf or Zr could be checked. Other temperatures are nearly unchecked, and the cold values can be much lower still, as Si₃N₄'s was at 100 K.", "at_300_k_w_per_m_k": 1.07, "along_x_y_and_z_at_300_k_w_per_m_k": [1.12, 1.06, 1.03], "by_temperature_w_per_m_k": {"100 K": 0.477, "150 K": 0.697, "200 K": 0.863, "250 K": 0.983, "300 K": 1.07, "400 K": 1.18, "500 K": 1.24, "600 K": 1.28}}, "dielectric_response": {"method": "Perturbation theory in r²SCAN+rVV10 by our DFT code, on a shifted 2×2×2 mesh, with the ions' part from the harmonic modes at Γ. One soft mode can dominate that part in a cell.", "known_error": "These weren't themselves checked against measurements. In 356 oxide cells both constants were a median 2% above those of a method in VASP, whose static constant erred by about 25% against measured oxides. That one was 1.6 to 1.8 times too high for five of nine films with much La or Zr, and only 0.4 to 0.6 of the four highest measured constants, those of Nb₂O₅, SrTa₂O₆, LaLuO₃ and a bismuth borate.", "electronic_dielectric_constant": 4.23, "static_dielectric_constant": 18.2, "mean_born_charges_e": {"Al": 3.02, "Hf": 5.02, "O": -2.35, "Zr": 4.95}}, "run_times": ["r²SCAN+rVV10 relaxation, perturbation theory with a field and Allen–Feldman sums in our DFT code (102 atoms): 388 s on 16 vCPUs (AMD EPYC)."]}